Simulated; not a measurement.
{"formula": "YSeF", "space_group": "Cmcm", "property": "band gap under pressure", "method": {"name": "r²SCAN, from cells of slightly less and more volume with the shape and atoms relaxed, at 0 K", "program": "dft", "known_error": "In our tests of r²SCAN on nine mostly stiff crystals without moments, the gap's dE/d ln V was on average 1.0 eV from the measured one and its dE/dP 7 meV per GPa, though a soft crystal's error per GPa can be many times that."}, "notes": ["The remaining notes are on the crystal's structure and ground state.", "The gap in r²SCAN is typically 20 to 30% too narrow, by our tests."], "caution": "Some of these results are doubtful; see the notes after them.", "structure": {"cell": {"a": 5.604, "b": 11.467, "c": 4.092}, "sites": [["Y", "4c", 0, 0.1457, 0.25], ["Se", "4c", 0, 0.6685, 0.25], ["F", "4c", 0, 0.9425, 0.25]], "relaxed_in": "r²SCAN", "starting_structure": "a calculated one from the Materials Project"}, "values": {"gap_slope_with_pressure_meV_per_GPa": -51.7, "gap_slope_with_log_volume_eV": 2.84, "least_direct_gap_slope_with_log_volume_eV": -0.89, "hydrostatic_bulk_modulus_GPa": 55.0}, "ground_state": {"method": "r²SCAN", "program": "dft", "energy_above_hull_meV_per_atom": 12, "band_gap_eV": 2.84, "magnetic_order": "none"}, "notes_on_the_results": {"notes": ["With 2% less and more volume (steps of 0.02 in ln V), and the shape and atoms relaxed, the pressure changes by +1.14 and −1.06 GPa, which is a bulk modulus of 55.0 GPa. Each 1% of volume changes a by 0.16%, b by 0.61% and c by 0.23%.", "The r²SCAN gap changes by −58 meV when squeezed and by +56 meV when stretched, so dE/d ln V is 2.84 eV and dE/dP is −51.7 meV per GPa.", "The least direct gap changes by +18 meV when squeezed and by −18 meV when stretched, so its dE/d ln V is −0.89 eV and its dE/dP is 16.3 meV per GPa.", "A slope of under 1 eV in the volume is within the method's error, so even its sign is unsure.", "The remaining notes are on the crystal's structure and ground state.", "The crystal's relaxation began in space group Pnma with 12 atoms in the primitive cell, and ended within 0.03 Å of the higher symmetry of space group Cmcm."]}, "run_times": {"this_property": ["r²SCAN relaxation in a fixed cell, 6 runs (6 atoms, 280 k-points): from 12 s (1 step) to 20 s (5 steps) on 4 vCPUs (AMD EPYC), summing to 92 s.", "r²SCAN single point with band energies, 3 runs (6 atoms, 64 k-points, bands at 46 k-points): 7 to 8 s each on 4 vCPUs (AMD EPYC), summing to 22 s.", "Together these used 7.6 vCPU-minutes."]}}